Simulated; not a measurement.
{"formula": "Ni4Ga3Al", "space_group": "P4/mmm", "property": "optical response and colour of a metal", "method": {"name": "r²SCAN", "program": "dft", "known_error": "In our tests on 21 metals, its reflectance near 633 nm missed the measured one by 4 percentage points in the median, but by 19 to 28 in copper, TiN and AuAl₂, and in an earlier test by 38 in VN."}, "notes": ["The spectrum is that of independent particles, without local fields or spin–orbit coupling. The free electrons' damping isn't calculated, but taken as 0.1 eV. The transitions between bands are smeared by 0.1 eV, and their lifetimes, which would smooth peaks and dips, are left out.", "A reflectance is a flat surface's at normal incidence, and the colour is that of its mirror reflection in daylight. They and ε are means over polarisations. The film is free-standing and has that mean ε, and the sunlight is AM1.5G. The sphere is far smaller than the wavelength, and a value for a range is a mean over photon energy. The dip is the lowest clear local minimum from 390 to 750 nm, and its place is only rough.", "The lowest plasmon is taken as the first energy at which ε₁ rises through zero with an ε₂ under 2, or under 5 if that zero is sharp. The strongest peak of energy loss can lie far higher. Over 8 eV ε₁ often grazes zero, so the plasmon can be many eV wide, and another zero could have counted. Its energy hasn't been tested against measurement."], "structure": {"cell": {"a": 2.878, "c": 11.462}, "sites": [["Ni", "2g", 0, 0, 0.1254], ["Ni", "2g", 0, 0, 0.3759], ["Ga", "1c", 0.5, 0.5, 0], ["Ga", "2h", 0.5, 0.5, 0.2513], ["Al", "1d", 0.5, 0.5, 0.5]], "relaxed_in": "r²SCAN", "starting_structure": "a calculated one from the Alexandria database"}, "values": {"unscreened_plasma_energy_of_free_electrons_eV": 7.09, "least_unscreened_plasma_energy_over_polarisations_eV": 6.82, "polarisation_of_plasmon_and_onset": "none, as they are those of the mean ε", "lowest_plasmon_eV": 17.91, "interband_onset_eV": null, "reflectance_percent": {"450 nm": 43, "550 nm": 44, "633 nm": 35, "650 nm": 35}, "permittivity_at_633_nm": {"ε1": 2.2, "ε2": 8.4}, "dip_in_reflectance": {"wavelength_nm": 640, "reflectance_percent": 35}, "interband_ε2": {"0.5 eV": 7.3, "0.75 eV": 2.2, "1 eV": 1.8, "1.25 eV": 3.6, "1.5 eV": 4.4, "2 eV": 8.3, "3 eV": 8.3, "5 eV": 7.3}, "colour_CIELAB": {"L*": 71, "a*": -7, "b*": -2, "C*": 8}, "sunlight_absorbed_by_an_opaque_piece_percent": 39, "daylight_through_a_10_nm_film_percent": 36, "width_of_hyperbolic_range_eV": 0.0, "absorption_of_a_small_sphere_in_water_um2_per_um3": {"400 to 700 nm": 21, "700 to 1350 nm": 11}, "mean_interband_ε2_from_800_to_2500_nm": 3.2}, "ground_state": {"method": "r²SCAN", "program": "dft", "energy_above_hull_meV_per_atom": 28, "magnetic_order": "none"}, "notes_on_the_results": {"notes": ["The free electrons' plasma energy is 7.09 eV (7.2 across c and 6.8 along c). The mean ε₁ first rises through zero at 1.83 eV, but with an ε₂ of 7.3 that is too damped to count as a plasmon. The lowest zero that is sharp, or has little loss, is the plasmon at 17.91 eV.", "Up to 8 eV, the mean ε₂ of the transitions between bands has local peaks of 13 at 2.3 eV, 19 at 4.4 eV and 15 at 6.0 eV. It is already over 1 at 0.3 eV, the lowest energy that is looked at, so no onset is given. A clear window, in which it stays under 1 just above the plasmon, is looked for only where the plasmon lies under 5 eV.", "Between 0.5 and 5 eV, a small sphere of it in water absorbs with its most prominent peak at 4.91 eV, where its cross-section for each volume is 52 μm² per μm³ and ε is 0.45 + 8.1i for the polarisation that absorbs most. The sphere's plasmon needs ε₁ near −3.5 and a small ε₂.", "From 2.55 eV to 2.91 eV, ε₁ is negative for one polarisation and positive for another, and that is the widest of several such stretches. But to count as hyperbolic it has to be larger in size than ε₂ in both, and no such range is 0.05 eV wide. Within that stretch it comes nearest at 2.83 eV, where ε is −0.51 + 10i across c and 0.58 + 11i along c.", "The remaining notes are on the crystal's structure and ground state.", "Another structure of this formula, one from OQMD in space group R3, lies 15 meV per atom below the crystal."]}, "run_times": {"this_property": ["r²SCAN single point with independent-particle optics (8 atoms, 676 k-points, 338-point k-mesh for the optics, 111 bands, k·p interpolation between the k-points): 98 s on 4 vCPUs (AMD EPYC)."]}}